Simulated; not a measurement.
{"formula": "AgHgSI", "space_group": "P2_12_12_1", "property": "refractive index and optical absorption", "method": {"name": "r²SCAN+rVV10 by independent particles, moved to HSE06's gap, without excitons, local fields, phonons or spin–orbit coupling", "program": "dft", "known_error": "In our tests on 54 crystals with direct gaps over 1.2 eV, it missed the refractive index measured below the gap by 3% on average, while Abbe numbers were about a quarter too high, and absorption near the edge was often only half the measured."}, "notes": ["If p, d or f levels of Hg and I form a band edge, spin–orbit coupling mixes them, which can shrink the spread between polarisations.", "The onsets share the error of HSE06's gap. In our tests on 80 compounds of Cu or Ag, HSE06 missed the measured gap by 0.35 eV on average, and was usually too narrow.", "The remaining notes are on the crystal's structure and ground state.", "r²SCAN+rVV10 puts Cu's and Ag's filled d levels too high, so such a compound's gap is typically 0.6 to 1.1 eV too narrow, and can close."], "caution": "Some of these results are doubtful; see the notes after them.", "structure": {"cell": {"a": 7.089, "b": 7.693, "c": 8.456}, "sites": [["Ag", "4a", 0.1069, 0.1722, 0.3957], ["Hg", "4a", 0.2515, 0.7287, 0.4851], ["S", "4a", 0.0004, 0.3604, 0.1549], ["I", "4a", 0.0097, 0.3837, 0.6486]], "relaxed_in": "r²SCAN+rVV10", "starting_structure": "a calculated one from the Materials Project"}, "values": {"refractive_index_at_long_wavelengths": 2.4, "electronic_permittivity": 5.76, "refractive_index_at_589_nm": 2.57, "refractive_index_at_589_nm_by_polarisation": {"along a": 2.7, "along b": 2.47, "along c": 2.53}, "birefringence_at_long_wavelengths": 0.196, "birefringence_at_589_nm": 0.233, "abbe_number": null, "onset_of_direct_absorption_at_1_per_μm_eV": 2.61, "onset_above_band_gap_eV": 0.14, "onset_of_direct_absorption_at_10_per_μm_eV": 3.49, "direct_absorption_at_589_nm_per_μm": 0, "efficiency_of_an_ideal_solar_cell_0.5_μm_thick_by_direct_absorption_percent": 10.6}, "ground_state": {"method": "r²SCAN+rVV10", "program": "dft", "energy_above_hull_meV_per_atom": 0, "magnetic_order": "none"}, "notes_on_the_results": {"notes": ["Every transition is moved up by 0.70 eV, which makes the least direct gap 2.47 eV, as in HSE06. That is also its band gap.", "The transition across r²SCAN+rVV10's least direct gap, at Γ, is allowed: its Kane energy 2|p|²/m is 1.03 eV, as a mean over polarisations (0.00 along a, 3.1 along b and 0.00 along c).", "Some polarisation reaches 1 per μm at 2.49 eV, and at 2.77 eV all of them do, a spread of 0.28 eV. By axis, it is first reached at 2.77 eV along a, 2.49 eV along b and 2.68 eV along c.", "Up to 9 eV, the mean ε₂, smoothed by 0.1 eV, has peaks of 5.2 at 4.0 eV and 7.9 at 5.2 eV.", "The mean index rises by 0.1898 from 656 to 486 nm, for an Abbe number of 8.3, which doesn't count, since the crystal absorbs at or near those wavelengths.", "Sunlight (AM1.5G) offers 6.6 mA/cm² above the band gap of 2.47 eV, of which a film 500 nm thick on a mirror, with no reflection at its front, absorbs 5.3. With only the radiative loss of a perfect absorber with that gap, a film's efficiency would be 10.6%.", "Spin–orbit coupling, which is left out, narrows the least direct gap by 0.10 eV, and may move the onsets by as much."]}, "run_times": {"this_property": ["HSE06 single point with band energies (16 atoms, 24 k-points, bands at 4 k-points): 47 s on 16 vCPUs (AMD EPYC).", "r²SCAN+rVV10 single point with independent-particle optics (16 atoms, 36 k-points, 18-point k-mesh for the optics, 206 bands, k·p interpolation between the k-points): 2.6 min on 4 vCPUs (AMD EPYC).", "r²SCAN+rVV10 single point with independent-particle optics (16 atoms, 36 k-points, 1 k-point for the optics, 30 empty bands): 50 s on 4 vCPUs (AMD EPYC).", "Together these used 26 vCPU-minutes."]}}